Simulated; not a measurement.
{"film": "amorphous In–Ga oxide (In:Ga = 3:1)", "defect": "one H in an oxygen vacancy", "method": "Plane-wave PAW DFT in VASP 6.6.1, with the potentials In_d, Ga_d_GW, Zn, O and H, at 450 eV, in a periodic amorphous cell of about 72 metal atoms, made self-consistent at the one k-point (¼, ¼, ¼). Each run begins with a rough one in PBEsol, which in a charged cell gives a BRMIX warning, as it starts from neutral atoms. Every run is a single point at a structure that r²SCAN relaxed in our DFT code, in a cell that a learned potential had quenched. A defect's structure is a minimum from a search about one site. It needn't be the lowest there, nor its charge the stable one. The cell has one defect for about 100 O, and a uniform background cancels any charge. Its O are matched to the perfect film's by the least movement, which also names any vacant site, and a distance from the defect is from the nearest of that site and its H. r²SCAN and LAK are meta-GGAs, and HSE06 is a screened hybrid. A shift is a core electron's binding energy, as XPS sees it, less its element's mean in the perfect cell. An initial-state shift has no hole, and is that of the depth of r²SCAN's 1s level, for the metals too. A shift with the hole comes from the cost in total energy of taking an electron from one atom's O 1s, In 3d, Ga 2p or Zn 2p shell and out of the cell, while the valence electrons relax, without spin, and the atoms and the other core electrons are held. That cost less the 1s level's depth is set against its mean over eight O, or two atoms of that metal, drawn at random from the perfect cell, and the difference is added to the initial-state shift. A defect's cell is aligned with the perfect one on the levels of the half of the atoms that lie furthest from the defect. The atoms described are any hydroxyl's O, the nearest metal to any H on metal and, where electrons are trapped, the nearby metal or pair of metals whose spheres gain most s electrons in r²SCAN. Beside an H, those must also match the metals that hold the electrons in our DFT code. If that leaves no O or no metal, the most changed one is added, which is that within 4 Å whose 1s level the defect moves most, up or down. In, Ga and Zn count as bonded to O within 2.65, 2.35 and 2.5 Å, and to H within 2.45, 2.2 and 2.25, and H to O within 1.3.", "film's_making": "The film is modelled by 8 cubic, periodic and stoichiometric cells of 180 atoms, with no surface and no hydrogen of their own. A learned potential cooled each from a melt, at 10 K/ps from 1,900 to 700 K, at no pressure. r²SCAN relaxed the cells to zero pressure, though a cube keeps a shear stress of about 1 GPa, and aged them: it put a vacancy (neutral, and +2) or a proton at each O, or a hydride beside each metal atom, relaxed, undid that and relaxed again, and kept any form that was over 0.04 eV lower with no O–O or metal–metal bond. A wider search can still find lower ones. A sputtered or ALD film isn't made so, and its structure may differ.", "known_errors": "An initial-state shift can have the wrong sign beside a defect: in our first 450 or so defects, r²SCAN's hole added 0.4 to 1.0 eV at a hydroxyl, and took 0.3 to 1.0 eV from a metal with trapped electrons, 0.2 ± 0.1 from a hydride's metal and 0.1 ± 0.2 from an O beside a vacancy. Beside a charged defect that was alone, with no free carriers, the shifts would be roughly 0.2 eV higher for each positive charge and lower for each negative one, which can be 100% of them, and that isn't added. The few drawn atoms leave the zero of the shifts with a hole unsure by about 0.04 eV, or 8% of a shift of 0.5 eV. In five defects' cells, a cutoff of 600 eV or four k-points moved r²SCAN's shifts by at most 0.01 eV, or 2% of their mean size. Between gases, such shifts were within about 5% of those of PySCF with all electrons, though each metal had only two or three gases. No larger cell was tried, and no second code has repeated a film.", "lab_check": "Against hydroxyls' measured O 1s shifts in eight crystalline hydroxides and oxyhydroxides, r²SCAN's were 14% (0.16 eV) off on average, mostly too small, which passes our bar of 25%. LAK's and HSE06's were 12% off. In amorphous InGaZnO₄, ZnGa₂O₄ and ZnAl₂O₄, seven separations of O 1s from a metal's line, less the same in that metal's own oxide, were 92% (0.23 eV) off in r²SCAN, which misses that bar, though the sources themselves scatter by 0.1 to 0.3 eV. The shifts of metal–metal bonds in GaSe and InSe had the right sign and were 33% too small, but are too few for a test. No shift at a vacancy or a hydride was checked.", "series": "XPS shifts: single H atoms in oxygen vacancies in amorphous In–Ga oxide (In:Ga = 3:1)", "cell": {"name": "cell 1, site 87", "atoms_with_no_defect": "In54 Ga18 O108", "side_Å": 13.27, "film's_density_g/cm³": 6.51}, "charge": "−1", "hydrogen_is": "H on metal", "metals_about_the_vacant_site_in_the_perfect_film": "In3Ga", "atoms_within_4_Å_of_the_defect_or_described_below,_by_their_numbers_in_this_cell,_xyz_in_Å": "the vacant site: -0.36 -0.16 0.74; H 179: 0.00 0.00 0.00; Ga 68: 0.68 1.62 -0.08; In 2: -1.36 -1.42 -0.57; In 1: 1.11 -1.18 2.51; O 116: -2.87 -0.72 0.73; O 117: 0.51 -2.51 -0.92; In 11: -2.38 0.80 2.28; O 106: -0.78 -0.51 3.41; O 163: -1.80 0.06 -2.10; O 86: 2.51 1.31 -0.66; O 144: -2.30 2.10 0.61; O 139: -0.07 2.55 -1.62; O 85: 1.45 0.79 2.98; In 49: 1.44 -1.39 -2.35; O 136: 0.30 -2.99 1.82; O 174: 1.33 0.51 -3.07; O 137: 2.78 -1.60 1.09; O 167: -1.04 2.19 3.30; In 34: -0.64 1.39 -3.30; In 38: 0.63 3.03 2.31; O 152: -2.29 -3.33 -0.08; Ga 67: 0.04 0.95 4.53", "about_this_form": ["In r²SCAN this form's highest filled level lies over the conduction edge or within 0.3 eV of it, so in a larger cell the band may take its electrons.", "Its H is bonded as at charge +1, and metals nearby trap the two further electrons. Except in Ga-rich films with no In, such forms nearly always lie over their site's form at +1 in HSE06, even with the Fermi level at the conduction edge."], "atoms": [{"line": "O 1s of atom 144", "is": "the most changed O within 4 Å", "neighbours_(and_how_many_O_each_metal_has)": "In at 2.09 Å (5 O), In at 2.11 Å (6 O), In at 2.20 Å (6 O)", "from_the_defect_Å": 2.98, "in_the_perfect_film": "Ga at 1.84 Å (4 O), In at 2.11 Å (6 O), In at 2.13 Å (5 O)", "moved_from_there_Å": 0.38, "initial-state_shift_in_r²SCAN_eV": -0.64, "of_which_the_change_from_the_perfect_film_eV": -1.01, "shift_with_the_hole_eV": {"r²SCAN": -0.87, "LAK": -0.9, "HSE06": -0.93}}, {"line": "Ga 2p of atom 68", "is": "a metal with a share of the trapped electrons", "neighbours": "O at 1.94 and 1.94 Å; H at 1.76 Å; nearest metal In at 2.77 Å", "from_the_defect_Å": 1.76, "in_the_perfect_film": "O at 1.83, 1.84, 1.85 and 1.87 Å; nearest metal In at 2.96 Å", "moved_from_there_Å": 1.74, "s_electrons_gained_in_r²SCAN": 0.17, "initial-state_shift_in_r²SCAN_eV": 0.18, "of_which_the_change_from_the_perfect_film_eV": -0.11, "shift_with_the_hole_eV": {"r²SCAN": -0.59, "LAK": -0.66, "HSE06": -0.63}}, {"line": "In 3d of atom 38", "is": "a metal with a share of the trapped electrons", "neighbours": "O at 2.12, 2.16, 2.17, 2.20 and 2.47 Å; nearest metal Ga at 2.77 Å", "from_the_defect_Å": 3.69, "in_the_perfect_film": "O at 2.09, 2.14, 2.16, 2.19, 2.26 and 2.39 Å; nearest metal In at 3.10 Å", "moved_from_there_Å": 0.28, "s_electrons_gained_in_r²SCAN": 0.05, "initial-state_shift_in_r²SCAN_eV": -0.15, "of_which_the_change_from_the_perfect_film_eV": -0.22, "shift_with_the_hole_eV": {"r²SCAN": -0.61, "LAK": -0.68, "HSE06": -0.71}}], "other_atoms_within_4_Å": {"columns": "the atom (and its neighbours), its distance from the defect in Å, its initial-state shift in r²SCAN, and the change in that from the perfect film, in eV", "rows": ["In 2 (5 O and 1 H, was 6 O) 2.05 0.49 0.09", "In 1 (5 O, was 6 O) 2.52 -0.05 -0.11", "O 116 (In2Ga, was In2Ga2) 2.57 -0.17 -0.23", "O 117 (In3) 2.72 0.23 -0.08", "In 11 (6 O) 2.72 -0.02 -0.36", "O 106 (In3Ga) 2.73 -0.17 -0.45", "O 163 (In2Ga, was InGa2) 2.77 0.05 -0.56", "O 86 (InGa2, was In2Ga) 2.91 0.37 0.43", "O 139 (In3Ga, was In2Ga) 3.02 0.04 -0.11", "O 85 (In3Ga, was In3) 3.04 -0.51 -0.15", "In 49 (4 O) 3.08 0.41 -0.01", "O 136 (In3, was In4) 3.11 -0.27 -0.33", "O 174 (In2Ga) 3.39 0.30 -0.14", "O 137 (In3, was In4) 3.39 -0.05 0.00", "O 167 (In2Ga2) 3.54 -0.26 -0.28", "In 34 (5 O) 3.64 0.33 -0.30", "O 152 (In2Ga, was In3Ga) 3.80 0.43 -0.07", "Ga 67 (6 O, was 5 O) 3.97 -0.50 -0.54"]}, "initial-state_shifts_in_r²SCAN_of_the_cell's_107_O": {"mean_change_from_the_perfect_film_of_the_13_within_4_Å_eV": -0.23, "greatest_eV": {"here": 0.99, "at_the_same_sites_in_the_perfect_film": 1.23}, "number_over_+0.8_eV": {"here": 4, "at_the_same_sites_in_the_perfect_film": 3}}, "rough_addition_to_the_shifts_beside_the_defect_if_it_were_alone,_with_no_background_or_free_carriers,_as_a_point_charge_in_the_film's_calculated_static_permittivity_eV": -0.17, "mean_seconds_for_one_hole_on_16_vCPUs,_with_the_last_two_starting_from_r²SCAN's_orbitals": {"the start in PBEsol": 257, "r²SCAN": 393, "LAK": 590, "HSE06": 2497}, "run_times": ["r²SCAN ground state, with core levels and field gradients, in VASP, 2 runs (180 atoms): 607 to 640 s each on 16 vCPUs (Intel Xeon).", "single points with a core hole in r²SCAN, then LAK, then HSE06, in VASP, 3 runs (180 atoms): 2,513 to 4,735 s each on 16 vCPUs (AMD EPYC, Intel Xeon).", "LAK ground state, with core levels and field gradients, in VASP (180 atoms): 792 s on 16 vCPUs (Intel Xeon).", "HSE06 ground state, with core levels and field gradients, in VASP (180 atoms): 3,082 s on 16 vCPUs (AMD EPYC)."]}